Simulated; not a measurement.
{"material": "amorphous Si₀.₇In₀.₃O₁.₈₅ on monolayer MoS₂", "family": "amorphous insulators on monolayer channels", "design": {"channel": "MoS2", "host": "Si", "guest": "In", "share": 0.3, "nitrogen": 0}, "what": "one periodic stack of amorphous Si₀.₇In₀.₃O₁.₈₅ and monolayer MoS₂, with two interfaces", "formula": "In14Mo12H8O89S24Si32", "method": "A stack is periodic, with one perfect trigonal prismatic sheet of 12 formula units between the two faces of a film of the insulator. The film was melted and quenched alone by the learned potential PET-MAD, with every mass set to 25 u, and four hydrogens on each face, which extra anions balance (two H₂O in an oxide). Restraints kept it within 21 Å, the anions apart, and each hydrogen on an anion near its face. That potential, with D3's dispersion, laid the sheet on the film and set the stack's height. Then r²SCAN+rVV10 relaxed its atoms for up to about eight steps at Γ, and r²SCAN at one other k-point lined up the sheet and the film's middle by the potentials at their atoms. The insulator's edges are medians over 6 cells of the glass alone, which PET-MAD quenched and r²SCAN relaxed. They are from PBE0 with 1/ε∞ of exact exchange, in one snapshot of PET-MAD's zero-point and 300 K vibrations. The sheet is cut from the 2H crystal, as r²SCAN+rVV10 relaxes that. Its edges are the free sheet's in HSE06, each moved as spin–orbit coupling moves r²SCAN's. The code is our DFT code, but for the crystal, the spin–orbit shifts and the glass's ε∞, which are VASP's.", "check_against_measurements": {"summary": "This method failed its check, against 20 barriers for holes by photoemission on MoS₂ and WS₂ of one or more layers. A change of insulator was 1.31 eV off (root mean square), where 0.5 was allowed and predicting no change gives 1.28. The values were 1.0 eV off, and the worst, one each of TiO₂ and ZnO, 2.5 eV. Three changes of channel on silica were 0.95 eV off, against 0.57. Six conduction edges by internal photoemission were from 0.4 eV too low to 1.4 eV too high. These figures are from before hydrogen was tethered to the anions in the melt. The channel's gap, which the barrier for electrons subtracts, is unchecked, as are the density, the permittivity and the bonds.", "properties": {}}, "caveats": ["The barriers rest on the dipoles of the film's faces, which the potential and the assumed amount of hydrogen set, and the standard errors leave that out. The potential feels no long-range field, and nothing keeps a film unpolarised. So a stack's barriers are for the film's middle, between faces whose own can differ by 2 eV. An insulator that is grown on a sheet may meet it quite differently, and its screening of the sheet's gap isn't included.", "A stack has a gap if r²SCAN gives it over 0.3 eV at its one k-point. The others are averaged in, and the mean is unsound if they are the majority.", "By our own rule, a cell is partly crystallised if its cations' strongest Bragg peak is over half a perfect crystal's. Glassy ones have 0.15 to 0.4 of it, and some lie between.", "The hybrid's gaps of these glasses can miss those of real films by about 2 eV either way. Silica's is 9.9 eV against a measured 8.9 (Afanas'ev and Stesmans, 2000).", "The quick quench leaves defects in some films, such as molecules of water, or silicon with under four anions."], "against_photoemission": "This very pair wasn't compared. In the check's SiO₂ on monolayer MoS₂, the insulator's conduction edge over the channel's valence edge is 1.41 eV above one group's measured value. In the check's SiO₂ on multilayer MoS₂, the insulator's conduction edge over the channel's valence edge is 0.97 eV above one group's measured value. This design may miss by another amount.", "this_stack": {"electron_barrier_ev": 0.754, "hole_barrier_ev": 3.535, "r2scan_gap_at_one_k_point_ev": 1.785}, "mean_of_all_stacks": {"electron_barrier_ev": 0.932, "hole_barrier_ev": 3.357, "percent_with_a_gap": 100.0}, "partly_crystallised": false, "strongest_bragg_peak_of_the_cations": 0.185, "closest_pair_across_without_hydrogen": {"atoms": "S–O", "angstrom": 2.75}, "hydrogens_on_no_anion": 0, "oxygens_with_two_or_more_hydrogens": 0, "silicons_with_under_four_anions": 0, "quench_ps": 14.4, "structure_from_learned_potential": {"lattice_angstrom": [[11.0, 0.0, 0.0], [-5.5, 9.526, 0.0], [0.0, 0.0, 28.343]], "sites_fractional": [["Mo", 0.1806, 0.6658, 0.0533], ["S", 0.848, 0.3337, 0.9982], ["S", 0.8475, 0.3326, 0.1081], ["Mo", 0.3479, 0.0002, 0.0536], ["S", 0.0144, 0.6654, 0.9984], ["S", 0.0145, 0.6662, 0.1081], ["Mo", 0.1832, 0.167, 0.0534], ["S", 0.8476, 0.8313, 0.9975], ["S", 0.8471, 0.8341, 0.1073], ["Mo", 0.3476, 0.499, 0.0534], ["S", 0.0181, 0.1685, 0.9986], ["S", 0.014, 0.1659, 0.1074], ["Mo", 0.5144, 0.8324, 0.0532], ["S", 0.1817, 0.5003, 0.9985], ["S", 0.181, 0.4999, 0.1082], ["Mo", 0.5143, 0.3329, 0.0537], ["S", 0.1821, 0.0001, 0.9986], ["S", 0.1808, 0.9998, 0.1082], ["Mo", 0.6807, 0.6654, 0.053], ["S", 0.3489, 0.3335, 0.9986], ["S", 0.3481, 0.3333, 0.1085], ["Mo", 0.8481, 0.9991, 0.0518], ["S", 0.5134, 0.6656, 0.9984], ["S", 0.5148, 0.6663, 0.1082], ["Mo", 0.6812, 0.1664, 0.053], ["S", 0.3471, 0.833, 0.9987], ["S", 0.3477, 0.8331, 0.108], ["Mo", 0.8478, 0.4993, 0.0534], ["S", 0.5139, 0.1668, 0.9986], ["S", 0.5152, 0.1665, 0.1084], ["Mo", 0.0146, 0.8325, 0.0531], ["S", 0.6809, 0.4984, 0.9985], ["S", 0.6818, 0.5002, 0.1083], ["Mo", 0.0146, 0.334, 0.0531], ["S", 0.6791, 0.9989, 0.9978], ["S", 0.6841, 0.9998, 0.1064], ["Si", 0.2154, 0.5058, 0.6127], ["O", 0.4452, 0.731, 0.3399], ["O", 0.1978, 0.2765, 0.4276], ["O", 0.4498, 0.8272, 0.6845], ["O", 0.1517, 0.025, 0.412], ["O", 0.8543, 0.1343, 0.9048], ["In", 0.6167, 0.7016, 0.3018], ["In", 0.4013, 0.3617, 0.3698], ["O", 0.9124, 0.9673, 0.4741], ["O", 0.3778, 0.6383, 0.6166], ["O", 0.6942, 0.5926, 0.7236], ["O", 0.8391, 0.794, 0.7706], ["O", 0.1329, 0.5409, 0.3577], ["O", 0.8832, 0.7084, 0.4708], ["O", 0.1698, 0.0814, 0.6244], ["Si", 0.3267, 0.8483, 0.8544], ["Si", 0.3527, 0.2966, 0.7852], ["O", 0.4469, 0.375, 0.7393], ["In", 0.6168, 0.8708, 0.4918], ["O", 0.4661, 0.6003, 0.6999], ["Si", 0.0685, 0.6145, 0.5449], ["Si", 0.3266, 0.3793, 0.5484], ["O", 0.3612, 0.91, 0.8003], ["O", 0.5476, 0.3198, 0.3237], ["O", 0.1348, 0.4849, 0.6616], ["O", 0.5477, 0.6178, 0.8872], ["Si", 0.5585, 0.4247, 0.2813], ["O", 0.1747, 0.7646, 0.5206], ["O", 0.5037, 0.2533, 0.5906], ["Si", 0.3069, 0.0416, 0.409], ["O", 0.5539, 0.2132, 0.5042], ["O", 0.9345, 0.7864, 0.2053], ["O", 0.1417, 0.5355, 0.5675], ["O", 0.8835, 0.1983, 0.2245], ["O", 0.0071, 0.6653, 0.5888], ["O", 0.7138, 0.767, 0.5236], ["O", 0.3358, 0.985, 0.3611], ["Si", 0.403, 0.7715, 0.2879], ["O", 0.7315, 0.9175, 0.3146], ["In", 0.8894, 0.6179, 0.2446], ["O", 0.2312, 0.3733, 0.5935], ["O", 0.8636, 0.5115, 0.6636], ["Si", 0.327, 0.8959, 0.5052], ["O", 0.1601, 0.7662, 0.865], ["O", 0.3701, 0.7271, 0.8636], ["Si", 0.9076, 0.577, 0.4586], ["O", 0.7191, 0.195, 0.2858], ["In", 0.028, 0.5512, 0.7043], ["Si", 0.8843, 0.0901, 0.4969], ["O", 0.9447, 0.5244, 0.5083], ["Si", 0.9474, 0.9358, 0.8026], ["Si", 0.8534, 0.3117, 0.2557], ["O", 0.2418, 0.6605, 0.2768], ["O", 0.3734, 0.0092, 0.7088], ["O", 0.9699, 0.2965, 0.7542], ["Si", 0.5317, 0.499, 0.703], ["O", 0.4577, 0.483, 0.3011], ["O", 0.7605, 0.0807, 0.4621], ["Si", 0.8332, 0.2591, 0.7901], ["Si", 0.8626, 0.6015, 0.6202], ["O", 0.1217, 0.2119, 0.6982], ["O", 0.4447, 0.8584, 0.5168], ["In", 0.5197, 0.1167, 0.3273], ["Si", 0.7862, 0.0243, 0.8623], ["O", 0.971, 0.8761, 0.5502], ["O", 0.4676, 0.5562, 0.3982], ["O", 0.7036, 0.559, 0.8187], ["O", 0.3302, 0.0114, 0.5447], ["O", 0.0277, 0.2361, 0.5007], ["Si", 0.4836, 0.7149, 0.6598], ["O", 0.9207, 0.5937, 0.763], ["In", 0.1465, 0.9073, 0.5904], ["O", 0.2156, 0.2104, 0.3431], ["O", 0.6504, 0.1329, 0.3834], ["O", 0.0023, 0.4082, 0.2824], ["In", 0.6331, 0.2449, 0.4385], ["O", 0.592, 0.8249, 0.4184], ["Si", 0.1484, 0.5822, 0.4124], ["Si", 0.1549, 0.3502, 0.4682], ["O", 0.4357, 0.3911, 0.8308], ["O", 0.7068, 0.5803, 0.2798], ["O", 0.7771, 0.4508, 0.4334], ["Si", 0.5584, 0.5519, 0.8359], ["O", 0.9088, 0.0071, 0.6543], ["Si", 0.321, 0.8595, 0.6809], ["O", 0.8013, 0.0347, 0.547], ["O", 0.6494, 0.7921, 0.6461], ["O", 0.3158, 0.2327, 0.531], ["O", 0.6094, 0.0193, 0.1911], ["In", 0.752, 0.0181, 0.384], ["Si", 0.0757, 0.0672, 0.6684], ["O", 0.4206, 0.9876, 0.8866], ["Si", 0.118, 0.1425, 0.3889], ["O", 0.5449, 0.443, 0.6529], ["In", 0.6735, 0.996, 0.2554], ["O", 0.8148, 0.4115, 0.225], ["O", 0.3159, 0.6839, 0.4225], ["O", 0.5278, 0.3514, 0.2298], ["O", 0.0068, 0.6457, 0.3023], ["O", 0.6311, 0.8952, 0.8733], ["O", 0.2652, 0.8494, 0.629], ["In", 0.1927, 0.9222, 0.7566], ["In", 0.503, 0.1007, 0.7676], ["O", 0.8634, 0.7449, 0.6344], ["O", 0.288, 0.4419, 0.5026], ["O", 0.2025, 0.2914, 0.7841], ["O", 0.0788, 0.9188, 0.8138], ["O", 0.4611, 0.9384, 0.2845], ["O", 0.3431, 0.146, 0.7854], ["O", 0.0983, 0.4451, 0.4448], ["O", 0.7765, 0.1098, 0.8173], ["Si", 0.7948, 0.622, 0.7709], ["Si", 0.0659, 0.2202, 0.7501], ["Si", 0.5687, 0.4199, 0.5983], ["O", 0.5117, 0.7563, 0.2517], ["Si", 0.8751, 0.8239, 0.5023], ["O", 0.8758, 0.9466, 0.8505], ["In", 0.8068, 0.8877, 0.5918], ["In", 0.8213, 0.821, 0.6954], ["O", 0.8867, 0.3815, 0.829], ["O", 0.1907, 0.7528, 0.7171], ["O", 0.9585, 0.0971, 0.3832], ["O", 0.963, 0.0603, 0.7683], ["Si", 0.0933, 0.5655, 0.3052], ["O", 0.7329, 0.5083, 0.5854], ["O", 0.0585, 0.9415, 0.7053], ["O", 0.0509, 0.6469, 0.4267], ["O", 0.3266, 0.9586, 0.4543], ["Si", 0.4327, 0.1839, 0.54], ["O", 0.539, 0.6739, 0.8077], ["Si", 0.4504, 0.6916, 0.3959], ["O", 0.7035, 0.2411, 0.7582], ["O", 0.4312, 0.2119, 0.4134], ["O", 0.4898, 0.4771, 0.5643], ["Si", 0.5197, 0.7359, 0.8592], ["H", 0.9795, 0.219, 0.226], ["H", 0.5157, 0.9407, 0.1876], ["H", 0.0285, 0.8603, 0.212], ["H", 0.6061, 0.3443, 0.2169], ["H", 0.9065, 0.1182, 0.9289], ["H", 0.1126, 0.8164, 0.8548], ["H", 0.4301, 0.9738, 0.9196], ["H", 0.9154, 0.4749, 0.8173]]}, "structure_after_r2scan": {"lattice_angstrom": [[11.0, 0.0, 0.0], [-5.5, 9.526, 0.0], [0.0, 0.0, 28.343]], "sites_fractional": [["Mo", 0.215, 0.6882, 0.0542], ["S", 0.8815, 0.3553, 0.9993], ["S", 0.8824, 0.3549, 0.1096], ["Mo", 0.3824, 0.0221, 0.0546], ["S", 0.0482, 0.6877, 0.9991], ["S", 0.0487, 0.6887, 0.1095], ["Mo", 0.2165, 0.1887, 0.0541], ["S", 0.8818, 0.8539, 0.9984], ["S", 0.882, 0.8568, 0.1085], ["Mo", 0.382, 0.5218, 0.0545], ["S", 0.0504, 0.1898, 0.999], ["S", 0.0485, 0.188, 0.1087], ["Mo", 0.5492, 0.8553, 0.0549], ["S", 0.2159, 0.5223, 0.9991], ["S", 0.2149, 0.5217, 0.1095], ["Mo", 0.5489, 0.3552, 0.0544], ["S", 0.2162, 0.0216, 0.9991], ["S", 0.2149, 0.0217, 0.1094], ["Mo", 0.7155, 0.6887, 0.0542], ["S", 0.3831, 0.356, 0.9992], ["S", 0.382, 0.3548, 0.1095], ["Mo", 0.8821, 0.0215, 0.0531], ["S", 0.5484, 0.6891, 0.9997], ["S", 0.5492, 0.6883, 0.1099], ["Mo", 0.7157, 0.1882, 0.0546], ["S", 0.3827, 0.8554, 0.9995], ["S", 0.3815, 0.8545, 0.1094], ["Mo", 0.882, 0.5216, 0.0545], ["S", 0.549, 0.1884, 0.9994], ["S", 0.5495, 0.1889, 0.1097], ["Mo", 0.0485, 0.855, 0.054], ["S", 0.7155, 0.5217, 0.9994], ["S", 0.7156, 0.5224, 0.1097], ["Mo", 0.0487, 0.3558, 0.0541], ["S", 0.7129, 0.0206, 0.9993], ["S", 0.7187, 0.022, 0.109], ["Si", 0.2044, 0.498, 0.6129], ["O", 0.4387, 0.7204, 0.3385], ["O", 0.1883, 0.2682, 0.4286], ["O", 0.438, 0.818, 0.6851], ["O", 0.1421, 0.0182, 0.4112], ["O", 0.8689, 0.1416, 0.9032], ["In", 0.6141, 0.6964, 0.2998], ["In", 0.3937, 0.3553, 0.3686], ["O", 0.9033, 0.9608, 0.474], ["O", 0.3665, 0.631, 0.6165], ["O", 0.6834, 0.5871, 0.7235], ["O", 0.8299, 0.7891, 0.7698], ["O", 0.1225, 0.5263, 0.3569], ["O", 0.8769, 0.7028, 0.4701], ["O", 0.1614, 0.0758, 0.6237], ["Si", 0.3282, 0.8581, 0.8562], ["Si", 0.3424, 0.2942, 0.7854], ["O", 0.4372, 0.3673, 0.739], ["In", 0.6092, 0.8646, 0.4897], ["O", 0.4538, 0.59, 0.6992], ["Si", 0.0595, 0.6073, 0.5444], ["Si", 0.316, 0.371, 0.5491], ["O", 0.3486, 0.9032, 0.8002], ["O", 0.5396, 0.3114, 0.3236], ["O", 0.1244, 0.4779, 0.662], ["O", 0.5397, 0.6164, 0.8885], ["Si", 0.5529, 0.4175, 0.2811], ["O", 0.167, 0.7569, 0.5201], ["O", 0.4942, 0.244, 0.5903], ["Si", 0.2975, 0.0353, 0.408], ["O", 0.5428, 0.2058, 0.5033], ["O", 0.916, 0.7712, 0.2044], ["O", 0.1307, 0.5269, 0.5675], ["O", 0.8659, 0.1823, 0.2229], ["O", 0.9981, 0.6586, 0.5883], ["O", 0.7046, 0.7588, 0.5226], ["O", 0.3263, 0.9795, 0.3599], ["Si", 0.3946, 0.7595, 0.2865], ["O", 0.7231, 0.912, 0.3126], ["In", 0.8835, 0.6076, 0.2435], ["O", 0.2208, 0.3653, 0.5943], ["O", 0.8553, 0.506, 0.6635], ["Si", 0.318, 0.889, 0.504], ["O", 0.1662, 0.7847, 0.8723], ["O", 0.3704, 0.7368, 0.8664], ["Si", 0.8994, 0.57, 0.4577], ["O", 0.7108, 0.1832, 0.2863], ["In", 0.0181, 0.5445, 0.7047], ["Si", 0.8739, 0.0836, 0.496], ["O", 0.9363, 0.518, 0.5077], ["Si", 0.9379, 0.9296, 0.8024], ["Si", 0.843, 0.2986, 0.255], ["O", 0.2344, 0.6442, 0.2758], ["O", 0.3653, 0.0037, 0.7098], ["O", 0.9575, 0.2887, 0.7538], ["Si", 0.5217, 0.4908, 0.7025], ["O", 0.4536, 0.4778, 0.3011], ["O", 0.7508, 0.0742, 0.4609], ["Si", 0.8237, 0.2522, 0.7911], ["Si", 0.8532, 0.5939, 0.6196], ["O", 0.1096, 0.205, 0.6974], ["O", 0.4375, 0.8537, 0.5151], ["In", 0.5109, 0.1074, 0.3254], ["Si", 0.7857, 0.0235, 0.8643], ["O", 0.9618, 0.8688, 0.5499], ["O", 0.4553, 0.5462, 0.3992], ["O", 0.6924, 0.5563, 0.8187], ["O", 0.3203, 0.0035, 0.5439], ["O", 0.0168, 0.2297, 0.5009], ["Si", 0.4723, 0.7071, 0.6598], ["O", 0.9095, 0.5879, 0.763], ["In", 0.1377, 0.9013, 0.59], ["O", 0.2052, 0.2064, 0.3433], ["O", 0.6378, 0.1232, 0.3828], ["O", 0.9945, 0.3934, 0.2808], ["In", 0.6223, 0.2368, 0.4375], ["O", 0.5846, 0.8172, 0.4167], ["Si", 0.1401, 0.574, 0.4111], ["Si", 0.1458, 0.3431, 0.4686], ["O", 0.4242, 0.3948, 0.83], ["O", 0.7017, 0.572, 0.2794], ["O", 0.7675, 0.4432, 0.4333], ["Si", 0.5494, 0.5539, 0.8365], ["O", 0.8993, 0.9996, 0.6529], ["Si", 0.3121, 0.8543, 0.6815], ["O", 0.7895, 0.0261, 0.5459], ["O", 0.6384, 0.7855, 0.6462], ["O", 0.3047, 0.2243, 0.5317], ["O", 0.5868, 0.0232, 0.1914], ["In", 0.7419, 0.0115, 0.381], ["Si", 0.0661, 0.0612, 0.6675], ["O", 0.436, 0.009, 0.8806], ["Si", 0.1085, 0.1368, 0.3891], ["O", 0.5376, 0.4341, 0.6529], ["In", 0.6594, 0.9853, 0.2518], ["O", 0.8033, 0.3993, 0.2256], ["O", 0.3074, 0.6791, 0.4205], ["O", 0.5182, 0.3422, 0.2299], ["O", 0.9995, 0.6312, 0.3014], ["O", 0.6322, 0.8972, 0.8789], ["O", 0.2565, 0.8454, 0.6296], ["In", 0.1817, 0.9157, 0.7566], ["In", 0.491, 0.0964, 0.7699], ["O", 0.8509, 0.736, 0.6336], ["O", 0.278, 0.4341, 0.5035], ["O", 0.1924, 0.2891, 0.783], ["O", 0.0689, 0.9118, 0.8136], ["O", 0.448, 0.9256, 0.2837], ["O", 0.332, 0.1431, 0.787], ["O", 0.0921, 0.4401, 0.445], ["O", 0.7696, 0.1042, 0.8187], ["Si", 0.7839, 0.6171, 0.7709], ["Si", 0.055, 0.2143, 0.7495], ["Si", 0.5594, 0.4105, 0.5982], ["O", 0.5051, 0.7471, 0.2503], ["Si", 0.8665, 0.8168, 0.5017], ["O", 0.8663, 0.9384, 0.8502], ["In", 0.795, 0.8798, 0.5908], ["In", 0.8116, 0.8143, 0.6942], ["O", 0.881, 0.3766, 0.8294], ["O", 0.1795, 0.7473, 0.7171], ["O", 0.9485, 0.0915, 0.3847], ["O", 0.9549, 0.0548, 0.7682], ["Si", 0.085, 0.5502, 0.3038], ["O", 0.7236, 0.4987, 0.585], ["O", 0.0485, 0.935, 0.7044], ["O", 0.0419, 0.6383, 0.4253], ["O", 0.3155, 0.9509, 0.4533], ["Si", 0.4224, 0.176, 0.5395], ["O", 0.5365, 0.6822, 0.8099], ["Si", 0.4418, 0.6833, 0.3946], ["O", 0.692, 0.2342, 0.7602], ["O", 0.4214, 0.2051, 0.4132], ["O", 0.4796, 0.4683, 0.5649], ["Si", 0.5179, 0.7407, 0.8626], ["H", 0.961, 0.2017, 0.2191], ["H", 0.4855, 0.9689, 0.1941], ["H", 0.0139, 0.8423, 0.2036], ["H", 0.5951, 0.3339, 0.2165], ["H", 0.921, 0.1305, 0.9286], ["H", 0.1162, 0.8312, 0.8613], ["H", 0.4533, 0.0173, 0.914], ["H", 0.907, 0.4693, 0.8179]]}, "definitions": "The barrier for holes is the channel's valence edge less the insulator's, and that for electrons is the insulator's conduction edge less the channel's. By our own rule, the glass's valence edge passes over one filled level for every 20 anions, which in oxides usually puts it 0.2 to 0.7 eV under the highest, and with nitrogen can put it further. Its conduction edge passes over up to as many empty levels that are spread over fewer than ten atoms.", "run_times": ["r²SCAN and HSE06 on the channel in our DFT code, 2 runs (3 to 12 atoms): 8 to 30 s each on 16 vCPUs (AMD EPYC, Intel Xeon).", "melt, quench and vibrations of the glass with PET-MAD, 6 runs (114 atoms): 982 to 2,433 s each on 4 vCPUs (AMD EPYC, Intel Xeon).", "r²SCAN relaxation of the glass in our DFT code, 6 runs (114 atoms): 169 to 871 s each on 16 vCPUs (AMD EPYC).", "levels of the glass in our DFT code, once with HSE06 and twice with dielectric-dependent PBE0, 6 runs (114 atoms): 224 to 429 s each on 16 vCPUs (AMD EPYC, Intel Xeon).", "melt and quench of the film with PET-MAD, 16 runs (143 atoms): 878 to 2,647 s each on 4 vCPUs (AMD EPYC, Intel Xeon).", "relaxation of the sheet on the film with PET-MAD and D3, 16 runs (179 atoms): 324 to 629 s each on 4 vCPUs (AMD EPYC).", "r²SCAN+rVV10 relaxation of the stack in our DFT code, 16 runs (179 atoms): 56 to 141 s each on 16 vCPUs (AMD EPYC, Intel Xeon)."]}